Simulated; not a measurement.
{"material": "amorphous Al₆₃Si₂₃Sr₁₄ oxide", "family": "silicate, aluminate and oxynitride glasses", "design": {"Al": 63, "Mg": 0, "Sr": 14, "La": 0, "Y": 0, "Sc": 0, "Ta": 0, "Ti": 0, "nitrogen": 0}, "nominal_atomic_percent": {"Al": 24.75, "Si": 9.04, "Sr": 5.5, "O": 60.71}, "method": "A learned potential (a NEP fitted to r²SCAN) cooled 16 melts of about 399 atoms from 3430 K at 7 K/ps in LAMMPS. Anions were kept from pairing in the melts, and any percentage of N in the name is of the anions. The densities and neighbours are the potential's, at 300 K, over the 16 that stayed amorphous. The mean coordination counts the anions around a cation, which lie within 2.4 Å of Al, 2.1 Å of Si and 3.3 Å of Sr. The neighbours are counted in the same way. The rest are means over small cells, which the potential quenched faster. r²SCAN in the DFT code relaxed the atoms without spin, in a cell whose volume the potential had set, and HSE06 was run on the result. A gap lies between a cell's highest filled and lowest empty levels at Γ, so tail and defect states count. The formation energy is from the elements' crystals and O₂ and N₂ molecules, with no correction. The quench is many orders of magnitude faster than any real melt's, and the glass has no hydrogen or pores, so a deposited film may be denser or lighter. This composition may crystallise or unmix when it is really melted.", "check_against_measurements": {"summary": "This method's density was compared with 56 measurements on bulk silicate, aluminate and oxynitride glasses, of which 23 were new after the potential's last refit. It was 4% low on average and 11% low at worst, in the only glass with Ta, and a change between two glasses was off by 3.7% (root mean square). Only one glass had Ti, and every one with nitrogen also had Mg, Sr, Sc, Y or La. The number density is the same quantity over the known mean mass, so it has the same errors. No deposited film was compared, and nor was any gap, formation energy or coordination number.", "properties": {"density": {"bar": "met", "least_change_taken_as_resolved": "8%"}, "number density": {"bar": "met", "least_change_taken_as_resolved": "8%"}}}, "density_g_per_cm3": {"mean": 2.99, "standard_error": 0.01}, "atoms_per_nm3": {"mean": 75.798, "standard_error": 0.242}, "mean_coordination": {"mean": 4.622, "standard_error": 0.012}, "formation_energy_ev_per_atom": {"mean": -3.13, "standard_error": 0.004}, "r2scan_gap_ev": {"mean": 4.134, "standard_error": 0.086}, "hse06_gap_ev": {"mean": 5.201, "standard_error": 0.093}, "each_glass_density_g_per_cm3": [2.988, 3.01, 2.952, 2.972, 3.046, 3.008, 3.012, 2.883, 2.992, 2.949, 2.996, 3.0, 3.016, 2.987, 3.03, 3.006], "neighbours": {"Al": {"O": {"number": 4.244, "distance_angstrom": 1.802}}, "Si": {"O": {"number": 4.003, "distance_angstrom": 1.633}}, "Sr": {"O": {"number": 7.335, "distance_angstrom": 2.718}}}, "small_cells": {"asked": 6, "relaxed": 6, "with_hse06": 6, "whose_relaxation_ended_early": 0, "with_crystalline_order": 0}, "run_times": ["a learned potential's quench at 7 K/ps in LAMMPS, 4 melts to a run, 4 runs (397 to 402 atoms): 3,477 to 3,517 s each on 4 vCPUs (AMD EPYC).", "a learned potential's quench of 6 small cells in LAMMPS (79 atoms): 231 s on 4 vCPUs (AMD EPYC).", "r²SCAN relaxation, 6 runs (79 to 82 atoms): 19 to 136 s each on 16 vCPUs (AMD EPYC, Intel Xeon).", "r²SCAN single point, 6 runs (79 to 82 atoms): 5 to 24 s each on 16 vCPUs (AMD EPYC, Intel Xeon).", "HSE06 single point, 6 runs (79 to 82 atoms): 10 to 67 s each on 16 vCPUs (AMD EPYC, Intel Xeon)."]}